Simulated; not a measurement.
{"formula": "ZnZrO3", "space_group": "R-3c", "property": "refractive index and optical absorption", "method": {"name": "r²SCAN by independent particles, moved to HSE06's gap, without excitons, local fields, phonons or spin–orbit coupling", "program": "dft", "known_error": "In our tests on 54 crystals with direct gaps over 1.2 eV, it missed the refractive index measured below the gap by 3% on average, while Abbe numbers were about a quarter too high, and absorption near the edge was often only half the measured."}, "notes": ["The remaining notes are on the crystal's structure and ground state.", "The gap in r²SCAN is typically 20 to 30% too narrow, by our tests."], "values": {"refractive_index_at_long_wavelengths": 2.04, "electronic_permittivity": 4.15, "refractive_index_at_589_nm": 2.08, "refractive_index_at_589_nm_by_polarisation": {"across c": 2.09, "along c": 2.05}, "birefringence_at_long_wavelengths": 0.035, "birefringence_at_589_nm": 0.037, "abbe_number": 36, "onset_of_direct_absorption_at_1_per_μm_eV": 5.42, "onset_above_band_gap_eV": 0.06, "onset_of_direct_absorption_at_10_per_μm_eV": 6.04, "direct_absorption_at_589_nm_per_μm": 0, "efficiency_of_an_ideal_solar_cell_0.5_μm_thick_by_direct_absorption_percent": 0.0}, "structure": {"cell": {"a": 5.346, "c": 14.573}, "sites": [["Zn", "6a", 0, 0, 0.25], ["Zr", "6b", 0, 0, 0], ["O", "18e", 0.3575, 0, 0.25]], "relaxed_in": "r²SCAN", "starting_structure": "a guess, made by putting other elements into a known structure and scaling its cell"}, "ground_state": {"method": "r²SCAN", "program": "dft", "energy_above_hull_meV_per_atom": 98, "magnetic_order": "none"}, "notes_on_the_results": {"notes": ["Every transition is moved up by 1.14 eV, which makes the least direct gap 5.41 eV, as in HSE06. The band gap in HSE06 is 5.36 eV, and without phonons nothing is absorbed between the two.", "The transition across r²SCAN's least direct gap, at Γ, is allowed: its Kane energy 2|p|²/m is 5.21 eV, as a mean over polarisations (7.8 across c and 0.00 along c). That is summed over the 2 transitions within about 0.03 eV of the lowest.", "Some polarisation reaches 1 per μm at 5.41 eV, and at 5.70 eV all of them do, a spread of 0.29 eV. By axis, it is first reached at 5.41 eV across c and 5.70 eV along c.", "Up to 12 eV, the mean ε₂, smoothed, has peaks of 8.4 at 7.3 eV and 5.3 at 11.5 eV.", "The onsets share the error of HSE06's gap. In our tests on crystals other than halides to which it gave 4 to 6 eV, HSE06 missed 14 measured band gaps by 0.4 eV on average, nearly always too narrow, and 28 edges of absorption by as much, either way."]}, "run_times": {"this_property": ["HSE06 single point with band energies (10 atoms, 50 k-points, bands at 2 k-points): 8 s on 16 vCPUs (AMD EPYC).", "r²SCAN single point with independent-particle optics, 2 runs (10 atoms, 162 k-points): 14 s (1 k-point for the optics, 27 empty bands) and 7.6 min (38 empty bands) on 4 vCPUs (AMD EPYC).", "Together these used 33 vCPU-minutes."]}}